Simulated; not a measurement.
{"material": "amorphous SiO₂/largely crystalline HfO₂ with an oxide layer of 75% Ac and 25% Ga", "family": "dipole layers between amorphous silica and largely crystalline hafnia", "design": {"dopant": "Ac", "codopant": "Ga", "share": 25}, "added_cations_1e14_per_cm2": {"Ac": 5.44, "Ga": 1.81}, "method": "Learned potentials made this structure. NEP89 quenched the two films, and PET-MAD relaxed them, and then, with every mass set to 25 u, melted the middle of the stack at 5000 K, held it at 3200 K for 4.5 ps, cooled it to 1400 K in 9 ps and then to 100 K, and relaxed it. r²SCAN at 500 eV (PAW, Γ point, dipole correction) then relaxed it for up to 12 steps, towards 0.12 eV/Å. Atoms tagged 0 stayed where the potentials put them, and those tagged 2 moved as one body. The undoped stacks' and crystalline oxides' values were calculated beforehand in the DFT code, with the same PAW files. A threshold shift is the vacuum step of a blank, which is the same stack with a layer of HfO₂, less this stack's.", "check_against_measurements": "This method missed its check: for six elements, differences between mean shifts were 0.32 V off, where 0.25 was allowed and predicting no change gives 0.44. That supports a large change's direction, and not its size. The other quantities are unchecked. No measured shift was compared for Ac. No measured shift was compared for Ga.", "limits": "There is no silicon channel, gate metal or fixed charge, and the layer was put at the interface by hand. The potentials have no explicit long-range electrostatics. PET-MAD's energies favour large dipoles more than r²SCAN's do, so it probably exaggerates differences between layers. The slab's free faces can set its gap. The melt's height is fixed by an assumed volume for each oxide, which the added thickness mostly repeats.", "note": "This is one small glass. Its step scatters from glass to glass by 0.6 to 1.2 V, depending on the layer, so only the mean of many is a prediction. A state's shares are as the DFT code divides it among the atoms, and another division would give other shares.", "zero_of_the_shifts": "The blank only adds HfO₂ to HfO₂, which should shift nothing, yet its vacuum step lies 0.26 ± 0.05 V from that of the stack with no layer, for an unknown cause. So the zero of these shifts is unsure by about that much, and those from the blank were mostly more negative than the measured ones.", "threshold_shift_of_all_cells_V": {"mean": -0.491, "standard_error": 0.072, "cells": 126, "mean_from_the_stack_with_no_layer": -0.238}, "r2SCAN": {"vacuum_step_hafnia_less_silica_eV": -2.035, "slab_gap_eV": 3.512, "highest_filled_state_shares": {"O": 0.95, "Si": 0.04, "Hf": 0.0, "Ga": 0.0, "Ac": 0.01}, "lowest_empty_state_shares": {"O": 0.39, "Si": 0.0, "Hf": 0.6, "Ga": 0.0, "Ac": 0.0}, "threshold_shift_V": 0.613, "largest_force_left_eV_per_angstrom": 0.083, "dopants": {"Ac": {"effective_coordination_number": 5.68, "oxygen_bond_angstrom": 2.525, "share_of_its_oxygens_on_Si": 0.64, "share_of_its_oxygens_on_Hf": 0.43}, "Ga": {"effective_coordination_number": 4.38, "oxygen_bond_angstrom": 1.888, "share_of_its_oxygens_on_Si": 0.44, "share_of_its_oxygens_on_Hf": 0.56}}, "Si_O_Si_bridges": 40, "oxygens_on_one_Si": 16, "O_O_bonds": 0}, "structure_from_the_learned_potentials": {"cell_angstrom": [10.5, 10.5, 29.0], "elements": "O O Si O O O O O O Si Si O Si Si Si O O O Si O O O Si O O O Si Si O O Si O O O Si O Si O O Si O O O O O Si O Si O Si Si O O Si Si Si O O O O O Si O O O O Si Si O O O O Hf Hf O Hf O O Hf O Hf O O Hf Hf O Hf O Hf O O O O O O Hf O O O O O Hf O Hf O O Hf Hf O O Hf O O O O O O O O O Hf O O O O Hf O O Hf Hf Hf O O Hf O Hf Hf O O O O O Hf O Ga Ac O O Ga Ac O Ac O Ac O Ac O O O Ac O O O O", "tags": "10000100011111010100010000011110100100011101110110011100100100010010101011121212111122212122221111112211112121212221212212112212111122222222112211111111111111111111", "positions_angstrom": [[5.099, 4.155, 9.95], [2.27, 1.735, 8.196], [4.449, 5.534, 5.999], [8.019, 7.15, 5.006], [8.524, 3.012, 6.231], [1.98, 6.618, 10.675], [5.318, 6.712, 5.258], [0.569, 9.319, 8.446], [6.514, 10.289, 7.496], [3.029, 0.826, 9.28], [1.896, 7.221, 12.177], [5.892, 8.705, 9.589], [2.158, 10.024, 13.316], [0.852, 1.015, 11.24], [6.81, 8.898, 8.314], [2.794, 3.857, 14.431], [5.598, 1.404, 5.633], [8.333, 9.096, 8.96], [6.651, 0.181, 5.898], [6.735, 7.722, 7.204], [9.37, 0.597, 7.65], [4.36, 1.525, 9.958], [8.494, 4.187, 7.343], [1.124, 5.967, 8.122], [9.398, 8.479, 6.697], [2.342, 7.92, 6.975], [1.857, 1.486, 6.608], [9.912, 3.402, 9.991], [7.074, 1.201, 16.168], [7.684, 4.049, 15.862], [7.731, 1.877, 11.879], [7.057, 4.287, 8.044], [8.081, 2.267, 13.423], [2.818, 5.676, 5.905], [5.484, 4.293, 8.388], [8.989, 5.077, 17.839], [4.62, 2.615, 6.131], [8.17, 0.663, 5.462], [8.886, 5.684, 6.927], [4.222, 3.709, 13.645], [1.732, 8.876, 12.237], [0.013, 4.852, 10.347], [1.88, 10.378, 6.377], [0.664, 6.722, 13.078], [8.29, 0.012, 18.285], [0.636, 6.236, 9.726], [4.791, 5.529, 7.594], [9.19, 4.077, 16.499], [5.022, 5.128, 13.43], [1.972, 9.331, 7.61], [1.638, 6.504, 6.655], [8.638, 2.781, 10.829], [10.126, 0.063, 11.082], [4.842, 2.845, 10.87], [9.27, 1.555, 6.327], [6.573, 7.714, 5.584], [10.075, 7.36, 10.093], [0.367, 1.914, 6.05], [4.869, 4.063, 5.399], [5.228, 2.699, 14.42], [4.868, 2.918, 7.733], [9.285, 6.987, 6.045], [3.149, 9.836, 8.602], [0.631, 2.435, 10.513], [9.59, 3.572, 8.371], [6.321, 9.27, 5.112], [4.858, 6.754, 13.546], [9.541, 9.507, 7.953], [2.246, 0.479, 10.631], [3.066, 2.214, 5.811], [3.855, 3.156, 12.112], [0.346, 6.641, 5.653], [4.714, 4.469, 19.716], [8.545, 4.322, 19.822], [1.244, 8.517, 18.295], [3.106, 0.705, 22.457], [8.286, 7.698, 18.464], [8.356, 9.797, 21.978], [4.92, 9.379, 19.889], [6.604, 7.392, 23.991], [9.904, 1.395, 18.549], [8.046, 2.565, 19.031], [10.063, 5.703, 20.255], [6.622, 1.316, 18.37], [10.105, 5.953, 22.468], [3.102, 4.579, 23.942], [8.359, 3.288, 23.564], [1.4, 5.789, 18.248], [4.857, 8.54, 23.562], [6.67, 5.107, 19.966], [1.357, 7.069, 22.176], [4.854, 1.824, 22.171], [4.856, 7.071, 22.173], [3.104, 9.829, 23.925], [7.536, 0.26, 11.691], [8.241, 9.211, 19.939], [4.828, 8.148, 18.13], [4.871, 0.191, 18.184], [6.553, 0.406, 20.222], [10.021, 0.406, 20.342], [10.104, 7.391, 23.991], [3.106, 5.952, 22.468], [1.364, 0.838, 18.622], [1.362, 4.548, 19.873], [3.212, 0.435, 20.302], [3.003, 1.451, 16.588], [6.605, 5.955, 22.465], [3.321, 1.572, 18.54], [10.11, 2.138, 23.984], [10.326, 7.492, 16.41], [8.356, 8.543, 23.563], [6.516, 8.302, 20.305], [8.361, 4.547, 21.985], [1.36, 1.823, 22.166], [1.351, 9.794, 21.978], [6.847, 8.835, 16.224], [6.608, 9.835, 23.934], [3.071, 8.423, 20.027], [4.861, 9.796, 21.979], [10.11, 4.581, 23.942], [1.339, 9.715, 19.934], [3.106, 2.135, 23.991], [2.876, 3.303, 19.483], [10.399, 4.473, 15.511], [4.851, 4.545, 21.985], [4.855, 3.288, 23.566], [6.196, 2.34, 11.543], [6.606, 4.582, 23.936], [3.081, 7.157, 18.439], [8.361, 10.039, 15.911], [10.165, 7.082, 18.469], [3.114, 5.742, 20.324], [8.354, 7.072, 22.174], [10.108, 0.704, 22.458], [6.606, 2.141, 23.987], [1.356, 8.538, 23.562], [6.606, 0.706, 22.459], [3.108, 7.389, 23.994], [10.105, 9.833, 23.933], [8.357, 1.823, 22.171], [2.686, 7.909, 16.468], [4.443, 5.566, 18.092], [1.358, 3.287, 23.564], [1.356, 4.543, 21.983], [0.95, 8.988, 16.428], [9.136, 8.694, 11.838], [9.73, 2.571, 16.872], [5.207, 2.741, 18.728], [6.989, 2.611, 14.868], [1.615, 6.04, 15.151], [10.132, 8.385, 20.101], [1.201, 2.014, 15.257], [10.411, 3.183, 19.582], [4.495, 9.528, 15.863], [4.969, 7.116, 15.119], [6.544, 6.625, 17.124], [3.747, 10.208, 13.407], [10.299, 10.494, 16.661], [8.864, 9.602, 14.142], [5.342, 9.806, 11.508], [3.244, 6.949, 13.085], [5.764, 7.737, 12.652], [1.676, 9.81, 14.85], [1.328, 0.935, 12.878]]}, "structure_after_r2SCAN": {"cell_angstrom": [10.5, 10.5, 29.0], "elements": "O O Si O O O O O O Si Si O Si Si Si O O O Si O O O Si O O O Si Si O O Si O O O Si O Si O O Si O O O O O Si O Si O Si Si O O Si Si Si O O O O O Si O O O O Si Si O O O O Hf Hf O Hf O O Hf O Hf O O Hf Hf O Hf O Hf O O O O O O Hf O O O O O Hf O Hf O O Hf Hf O O Hf O O O O O O O O O Hf O O O O Hf O O Hf Hf Hf O O Hf O Hf Hf O O O O O Hf O Ga Ac O O Ga Ac O Ac O Ac O Ac O O O Ac O O O O", "tags": "10000100011111010100010000011110100100011101110110011100100100010010101011121212111122212122221111112211112121212221212212112212111122222222112211111111111111111111", "positions_angstrom": [[5.048, 4.166, 9.931], [2.27, 1.735, 8.196], [4.449, 5.534, 5.999], [8.019, 7.15, 5.006], [8.524, 3.012, 6.231], [1.884, 6.627, 10.582], [5.318, 6.712, 5.258], [0.569, 9.319, 8.446], [6.514, 10.289, 7.496], [3.021, 0.826, 9.263], [1.688, 7.249, 12.053], [5.901, 8.629, 9.57], [1.994, 10.012, 13.178], [0.745, 0.964, 11.109], [6.81, 8.898, 8.314], [2.532, 3.804, 14.237], [5.598, 1.404, 5.633], [8.321, 9.111, 8.94], [6.651, 0.181, 5.898], [6.735, 7.722, 7.204], [9.37, 0.597, 7.65], [4.374, 1.493, 9.902], [8.494, 4.187, 7.343], [1.124, 5.967, 8.122], [9.398, 8.479, 6.697], [2.342, 7.92, 6.975], [1.857, 1.486, 6.608], [9.858, 3.399, 9.99], [6.766, 1.09, 15.967], [7.354, 3.997, 15.678], [7.626, 1.858, 11.805], [7.057, 4.287, 8.044], [7.956, 2.182, 13.377], [2.818, 5.676, 5.905], [5.484, 4.293, 8.388], [8.705, 4.99, 17.611], [4.62, 2.615, 6.131], [8.17, 0.663, 5.462], [8.886, 5.684, 6.927], [3.967, 3.646, 13.484], [1.636, 8.894, 12.057], [-0.047, 4.845, 10.361], [1.88, 10.378, 6.377], [0.372, 6.83, 12.867], [7.987, -0.099, 18.039], [0.552, 6.208, 9.667], [4.791, 5.529, 7.594], [8.873, 3.99, 16.27], [4.777, 5.048, 13.192], [1.972, 9.331, 7.61], [1.638, 6.504, 6.655], [8.574, 2.788, 10.813], [10.031, 0.018, 10.881], [4.772, 2.836, 10.818], [9.27, 1.555, 6.327], [6.573, 7.714, 5.584], [9.948, 7.308, 9.91], [0.367, 1.914, 6.05], [4.869, 4.063, 5.399], [4.968, 2.675, 14.302], [4.868, 2.918, 7.733], [9.285, 6.987, 6.045], [3.149, 9.836, 8.602], [0.569, 2.42, 10.453], [9.59, 3.572, 8.371], [6.321, 9.27, 5.112], [4.584, 6.653, 13.407], [9.541, 9.507, 7.953], [2.209, 0.499, 10.592], [3.066, 2.214, 5.811], [3.659, 3.051, 11.962], [0.346, 6.641, 5.653], [4.4, 4.355, 19.438], [8.241, 4.213, 19.553], [0.952, 8.423, 18.047], [2.801, 0.557, 22.186], [7.994, 7.597, 18.218], [8.051, 9.648, 21.708], [4.626, 9.25, 19.619], [6.3, 7.243, 23.721], [9.613, 1.284, 18.297], [7.73, 2.452, 18.821], [9.77, 5.591, 20.011], [6.324, 1.212, 18.115], [9.8, 5.804, 22.198], [2.797, 4.43, 23.671], [8.054, 3.14, 23.294], [1.095, 5.674, 17.967], [4.552, 8.391, 23.292], [6.359, 4.99, 19.728], [1.052, 6.92, 21.905], [4.549, 1.675, 21.901], [4.551, 6.922, 21.903], [2.799, 9.68, 23.654], [7.387, 0.276, 11.539], [7.942, 9.089, 19.668], [4.537, 8.025, 17.896], [4.588, 0.077, 17.946], [6.256, 0.278, 19.975], [9.706, 0.278, 20.088], [9.799, 7.242, 23.72], [2.801, 5.803, 22.198], [1.078, 0.756, 18.414], [1.055, 4.441, 19.59], [2.926, 0.308, 20.056], [2.709, 1.377, 16.373], [6.3, 5.807, 22.195], [3.046, 1.471, 18.282], [9.805, 1.99, 23.714], [9.998, 7.461, 16.169], [8.051, 8.394, 23.292], [6.222, 8.184, 20.062], [8.056, 4.399, 21.715], [1.055, 1.674, 21.896], [1.046, 9.646, 21.707], [6.598, 8.701, 15.946], [6.303, 9.686, 23.664], [2.766, 8.303, 19.776], [4.556, 9.647, 21.708], [9.806, 4.432, 23.672], [1.053, 9.61, 19.666], [2.801, 1.987, 23.721], [2.567, 3.204, 19.201], [10.064, 4.376, 15.27], [4.546, 4.396, 21.715], [4.55, 3.139, 23.296], [6.117, 2.435, 11.557], [6.301, 4.433, 23.666], [2.794, 7.053, 18.168], [8.087, 9.935, 15.714], [9.865, 6.991, 18.203], [2.798, 5.622, 20.074], [8.049, 6.923, 21.903], [9.803, 0.555, 22.188], [6.301, 1.993, 23.717], [1.051, 8.39, 23.292], [6.301, 0.557, 22.189], [2.803, 7.24, 23.724], [9.8, 9.684, 23.663], [8.052, 1.674, 21.901], [2.379, 7.798, 16.239], [4.128, 5.443, 17.839], [1.054, 3.139, 23.294], [1.051, 4.395, 21.712], [0.668, 8.92, 16.185], [8.95, 8.636, 11.662], [9.369, 2.48, 16.655], [4.912, 2.632, 18.477], [6.721, 2.53, 14.694], [1.306, 5.943, 14.922], [9.843, 8.27, 19.847], [0.855, 1.958, 15.04], [10.111, 3.078, 19.315], [4.237, 9.406, 15.657], [4.675, 6.93, 14.996], [6.265, 6.454, 16.848], [3.578, 10.202, 13.312], [10.028, 10.429, 16.472], [8.674, 9.579, 13.972], [5.165, 9.763, 11.413], [2.962, 6.882, 13.023], [5.484, 7.675, 12.568], [1.447, 9.763, 14.68], [1.156, 0.904, 12.751]]}, "run_times": ["melt and quench of 2 cells with the learned potential PET-MAD, 64 runs (164 atoms): 3,773 to 7,438 s each on 4 vCPUs (AMD EPYC).", "r²SCAN relaxation, 128 runs (164 atoms): 340 to 8,489 s each on 16 vCPUs (AMD EPYC, Intel Xeon).", "HSE06 single point, 4 runs (164 atoms): 819 to 1,460 s each on 16 vCPUs (AMD EPYC)."]}